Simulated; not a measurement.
{"formula": "Mg2Pt3Al", "space_group": "Cmmm", "property": "orbital make-up of the electronic states", "method": {"name": "r²SCAN, with Löwdin's projections of the states", "program": "our DFT code", "known_error": "In our tests on 61 crystals, our DFT code and VASP agreed within 0.05 eV on a centre and 1 point on a share nine times in ten, but another choice of orbitals often changes a share by 10 to 60% of itself, and typically moves a centre by 0.1 eV, or by 0.3 for an early metal's d and 0.7 for a metal's p."}, "notes": ["Our DFT code projects the states on free atoms' orbitals, made orthogonal by Löwdin's method, and our own script averages over energy, so counts and shares are approximate.", "A shell's centre is the mean energy of the middle 80% of its filled states, over all its element's atoms, and its marks are the means around their 10% and 90% points. Its count includes its share of the bonds, so a formally empty shell has one too.", "Energies are from the Fermi level, and states are counted down to −12 eV, or −17 for Al 3p. A shell may have gaps between its marks, so its centre is a mean and needn't be a level. Weight in a distant band can pull a mark far out, and the centre too.", "Densities of states are of both spins, and are converged to about 5%, except beside narrow peaks and in dips. Those at the Fermi level are averaged over about 0.1 eV, so beside a steep edge they take in its tail.", "These states are calculated without spin–orbit coupling, which would split Pt 5d."], "caution": "Some of these results are doubtful; see the notes after them.", "structure": {"cell": {"a": 4.129, "b": 12.398, "c": 7.063}, "sites": [["Mg", "2a", 0, 0, 0], ["Mg", "2d", 0, 0, 0.5], ["Mg", "4i", 0, 0.3329, 0], ["Pt", "4l", 0, 0.5, 0.2623], ["Pt", "8n", 0, 0.169, 0.2699], ["Al", "4j", 0, 0.335, 0.5]], "relaxed_in": "r²SCAN", "starting_structure": "a calculated one from the Alexandria database"}, "values": {"filled_shells": {"Pt 5d": {"electrons_per_atom": 9.2, "centre_eV": -3.91, "lower_mark_eV": -5.8, "upper_mark_eV": -2.2}, "Al 3p": {"electrons_per_atom": 2.5, "centre_eV": -4.82, "lower_mark_eV": -8.2, "upper_mark_eV": -1.0}}, "states_at_the_fermi_level_per_eV_per_atom": 0.19, "mean_states_per_eV_per_atom_in_ranges_from_the_fermi_level": {"−1.5 to 0 eV": 0.23, "−0.3 to 0 eV": 0.19, "0 to 0.3 eV": 0.23, "0 to 1.5 eV": 0.29}, "shares_at_the_fermi_level_percent": {"Pt 5d": 33, "Al 3p": 22, "the rest": 44}, "states_at_the_fermi_level_per_eV_per_atom_of_its_element": {"Pt 5d": 0.13, "Al 3p": 0.26}}, "ground_state": {"method": "r²SCAN", "program": "our DFT code", "energy_above_hull_meV_per_atom": 0, "magnetic_order": "none"}, "notes_on_the_results": {"notes": ["Within 1.5 eV of the Fermi level the density of states, per eV and atom and averaged over about 0.1 eV, is highest (0.40) at +0.55 eV. Within 1.5 eV of the Fermi level it is lowest (0.19) at −0.35 eV.", "The rest of the states lies in shells that aren't named, such as most elements' outer s, or in no orbital, as between the atoms. At the Fermi level it is so large that the named shells are a poor description. Most metals' empty p shells aren't projected on, so their neighbours' counts and shares take in part of that weight."]}, "run_times": {"this_property": ["Our DFT code, r²SCAN single point with density of states (12 atoms, 405 k-points, 2,890-point k-mesh for the density of states): 35 s on 16 vCPUs (AMD EPYC)."]}}